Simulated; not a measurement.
{"formula": "In2SbP", "space_group": "P-4m2", "property": "effective masses", "method": {"name": "r²SCAN+rVV10 without spin–orbit coupling or phonons, as the bare bands' conductivity masses, averaged over each edge's carriers at 300 K", "program": "The DFT code and BoltzTraP2 26.3.1", "known_error": "Our tests don't cover masses that fail their checks, or that are from a gap under 0.1 eV."}, "notes": ["Carrier masses, by BoltzTraP2 on the DFT code's bands in r²SCAN+rVV10 without spin–orbit coupling, whose gap is 0.10 eV. They are averaged over the carriers in all of a band edge's valleys at 300 K, with one relaxation time. The figures in these notes are only a guide, and aren't given as values."], "caution": "Some of these results are doubtful; see the notes after them.", "values": {"electron_mass_mₑ": null, "hole_mass_mₑ": null}, "structure": {"cell": {"a": 4.38, "c": 6.221}, "sites": [["In", "2g", 0, 0.5, 0.2748], ["Sb", "1a", 0, 0, 0], ["P", "1c", 0.5, 0.5, 0.5]], "relaxed_in": "r²SCAN+rVV10", "starting_structure": "a calculated one from the Open Quantum Materials Database"}, "ground_state": {"method": "r²SCAN+rVV10", "program": "dft", "energy_above_hull_meV_per_atom": 51, "magnetic_order": "none"}, "notes_on_the_results": {"notes": ["Electrons, whose edge lies at Γ: 0.026 mₑ in the ab plane and 0.038 along c, with a harmonic mean of 0.029. Their density-of-states mass, with all bands and valleys, is 0.023 mₑ. At the edge's own wavevector, the next band lies 1.61 eV higher. Among the states within 0.1 eV of the edge, that vertical distance falls to about 1.52 eV.", "Holes, whose edge lies at Γ: 0.27 mₑ in the ab plane and 0.42 along c, with a harmonic mean of 0.30. Their density-of-states mass, with all bands and valleys, is 0.78 mₑ. Two bands meet at the edge.", "With a gap under 0.1 eV the masses are unsure, since a slight error in the levels could close it, or change a light mass greatly.", "The remaining notes are on the crystal's structure and ground state.", "In r²SCAN+rVV10, a gap as narrow as this crystal's is often half the real one, or less."]}, "run_times": {"this_property": ["r²SCAN+rVV10 single point with band energies, 4 runs (4 atoms, 392 k-points): from 15 s (bands at 60 k-points) to 18 s (bands at 256 k-points) on 4 vCPUs (AMD EPYC), summing to 67 s.", "r²SCAN+rVV10 single point with band energies, 2 runs (4 atoms, 392 k-points, bands at 320 k-points): 8 to 10 s each on 16 vCPUs (AMD EPYC).", "BoltzTraP2, band interpolation and Boltzmann transport (4 atoms, 4 bands, 671 irreducible k-points): 34 s on 4 vCPUs (AMD EPYC).", "Together these used 12 vCPU-minutes."]}}